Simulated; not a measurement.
{"formula": "Pd9InSn2", "space_group": "P4/mmm", "property": "plasma frequency and Fermi velocity", "method": {"name": "r²SCAN", "program": "The DFT code and BoltzTraP2 26.3.1", "known_error": "In our tests on 28 metals, its plasma frequencies missed the measured ones by 13% in the median and were mostly too high, most of all in the magnets Fe and FeSn, at 1.7 and 2.6 times the measured."}, "notes": ["BoltzTraP2 interpolated the bands from 270 irreducible k-points. The sums over the Fermi surface are at 300 K, without spin–orbit coupling. The plasma frequency is Drude's, unscreened. All electrons are taken to have one mean free path λ, which isn't calculated. Correlations that make electrons heavier are left out."], "values": {"plasma_frequency_eV": 3.63, "rms_fermi_velocity_1e5_m_per_s": 3.74, "resistivity_times_mean_free_path_1e-16_ohm_m2": 16.2, "lowest_plasma_frequency_eV": 3.32, "highest_plasma_frequency_eV": 3.78, "resistivity_times_mean_free_path_along_best_axis_1e-16_ohm_m2": 15.7, "resistivity_times_mean_free_path_along_worst_axis_1e-16_ohm_m2": 17.5}, "structure": {"cell": {"a": 3.999, "c": 12.013}, "sites": [["Pd", "1a", 0, 0, 0], ["Pd", "2e", 0, 0.5, 0.5], ["Pd", "2g", 0, 0, 0.3346], ["Pd", "4i", 0, 0.5, 0.168], ["In", "1c", 0.5, 0.5, 0], ["Sn", "2h", 0.5, 0.5, 0.3321]], "relaxed_in": "r²SCAN", "starting_structure": "a calculated one from the Alexandria database"}, "ground_state": {"method": "r²SCAN", "program": "dft", "energy_above_hull_meV_per_atom": 12, "magnetic_order": "none"}, "notes_on_the_results": {"notes": ["The plasma frequency is 3.78 eV in the ab plane and 3.32 along c, with a root mean square of 3.63. On their own k-mesh, these sums have 0.58 states per eV and atom at the Fermi level.", "The resistivity times λ is 15.7 × 10⁻¹⁶ Ω m² in the ab plane and 17.5 along c, with a harmonic mean of 16.2."]}, "run_times": {"this_property": ["r²SCAN single point with band energies (12 atoms, 256 k-points, bands at 50 k-points): 33 s on 4 vCPUs (Intel Xeon).", "r²SCAN single point with band energies, 4 runs (12 atoms, 256 k-points): from 9 s (bands at 270 k-points) to 64 s (bands at 320 k-points) on 16 vCPUs, summing to 99 s.", "BoltzTraP2, band interpolation and Boltzmann transport, 3 runs (12 atoms, 10 bands): from 3 s (50 irreducible k-points) to 4 s (270 irreducible k-points) on 4 vCPUs (AMD EPYC), summing to 10 s.", "Together these used 29 vCPU-minutes."]}}